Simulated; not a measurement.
{"formula": "CsFe(CO3)2", "space_group": "R-3", "property": "effective masses", "method": {"name": "r²SCAN+U without spin–orbit coupling or phonons, as the bare bands' conductivity masses, averaged over each edge's carriers at 300 K", "program": "The DFT code and BoltzTraP2 26.3.1"}, "notes": ["A carrier's mass is the harmonic mean over directions.", "The distance to the next band is the least at one k-point, among the states within 0.1 eV of the edge.", "The masses are averaged over magnetic domains.", "The moments are held in their order, which a real crystal may have lost at 300 K. Another order, even of nearly the same energy, can halve or double a heavy mass.", "Values are capped at 50 mₑ. A heavier mass is only rough, and the interpolation's noise can make it far too light.", "These masses can depend strongly on the U, and with the same U two codes differed by a quarter in one of our tests. Real carriers in such a crystal may hop as small polarons, which are left out.", "The remaining notes are on the crystal's structure and ground state.", "In our tests on oxides, the gap in r²SCAN with a U missed measured ones by 0.5 eV on average, and was about as often too wide as too narrow.", "r²SCAN+U can choose the wrong magnetic order, or give one to a crystal that really has none."], "caution": "Some of these results are doubtful; see the notes after them.", "structure": {"cell": {"a": 4.876, "c": 20.531}, "sites": [["Cs", "3a", 0, 0, 0], ["Fe", "3b", 0, 0, 0.5], ["C", "6c", 0, 0, 0.2212], ["O", "18f", 0.0453, 0.4386, 0.8898]], "relaxed_in": "r²SCAN+U (U = 2.5 eV on Fe)", "starting_structure": "a guess, made by putting other elements into another crystal's structure, and relaxing or resizing it with learned potentials"}, "values": {"electron_mass_mₑ": 7.4, "electron_masses_by_direction_mₑ": {"in the ab plane": 5.0, "along c": "over 50"}, "electron_density_of_states_mass_mₑ": 13, "effective_density_of_conduction_states_at_300_K_per_cm3": 1.2e+21, "distance_to_the_next_conduction_band_of_its_spin_eV": 0.04, "hole_mass_mₑ": 5.2, "hole_masses_by_direction_mₑ": {"in the ab plane": 3.6, "along c": "over 50"}, "hole_density_of_states_mass_mₑ": 7.2, "effective_density_of_valence_states_at_300_K_per_cm3": 4.8e+20, "distance_to_the_next_valence_band_of_its_spin_eV": 0.04}, "ground_state": {"method": "r²SCAN+U", "program": "dft", "energy_above_hull_meV_per_atom": 0, "magnetic_order": "antiferromagnetic"}, "notes_on_the_results": {"notes": ["Electrons: 4.95 mₑ in the ab plane and 2500 along c, with a harmonic mean of 7.42. Their density-of-states mass, with all bands and valleys, is 12.9 mₑ. At the edge's own wavevector, the next band of its spin lies 0.09 eV higher. Among the states within 0.1 eV of the edge, that vertical distance falls to about 0.04 eV.", "Holes: 3.57 mₑ in the ab plane and 86 along c, with a harmonic mean of 5.24. Their density-of-states mass, with all bands and valleys, is 7.20 mₑ. At the edge's own wavevector, the next band of its spin lies 0.11 eV lower. Among the states within 0.1 eV of the edge, that vertical distance falls to about 0.04 eV.", "The magnetic cell is twice as large as the crystal's primitive cell. That folds the bands, so the next band can be the same one, brought from another wavevector.", "The remaining notes are on the crystal's structure and ground state.", "A non-collinear magnetic order, of which none was calculated, is likely to be lower."], "on_the_method": {"known_error": "We have no test on magnets or on bands as narrow as its electrons' and holes', whose masses depend strongly on the functional and the U, and whose real carriers often hop as small polarons."}}, "run_times": {"this_property": ["r²SCAN+U single point with band energies, 4 runs (20 atoms, 196 k-points, spin-polarised): from 20 s (bands at 106 k-points) to 98 s (bands at 320 k-points) on 16 vCPUs, summing to 3.0 min.", "BoltzTraP2, band interpolation and Boltzmann transport (20 atoms, 14 bands, 365 irreducible k-points): 7 s on 4 vCPUs (Intel Xeon).", "Together these used 49 vCPU-minutes."]}}